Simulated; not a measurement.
{"formula": "YCrF6", "space_group": "C2/m", "property": "effective masses", "method": {"name": "r²SCAN+U+rVV10 without spin–orbit coupling or phonons, as the bare bands' conductivity masses, averaged over each edge's carriers at 300 K", "program": "The DFT code and BoltzTraP2 26.3.1"}, "notes": ["By the lengths of its bonds it only just counts as layered, so the mass within its layers needn't be that of separate sheets.", "A carrier's mass is the harmonic mean over directions.", "The distance to the next band is the least at one k-point, among the states within 0.1 eV of the edge.", "A density-of-states mass is that of one band with both spins which would hold as many carriers.", "The moments are held in their order, which a real crystal may have lost at 300 K. Another order, even of nearly the same energy, can halve or double a heavy mass.", "Values are capped at 50 mₑ. A heavier mass is only rough, and the interpolation's noise can make it far too light.", "These masses can depend strongly on the U, and with the same U two codes differed by a quarter in one of our tests. Real carriers in such a crystal may hop as small polarons, which are left out.", "Coordinates of k are in the reciprocal axes of the conventional cell.", "The remaining notes are on the crystal's structure and ground state.", "In our tests on five chlorides and bromides, the gap in r²SCAN with a U was up to 1.5 eV too narrow. We have tested no fluoride, whose gap may be several eV too narrow.", "r²SCAN+U+rVV10 can choose the wrong magnetic order, or give one to a crystal that really has none."], "caution": "Some of these results are doubtful; see the notes after them.", "values": {"electron_mass_mₑ": 4.3, "electron_masses_by_direction_mₑ": {"at 2° from c": 2.9, "at 2° from the normal to the bc plane": 4.9, "along b": 6.8}, "electron_mass_within_layers_mₑ": 3.7, "electron_density_of_states_mass_mₑ": 5.9, "effective_density_of_conduction_states_at_300_K_per_cm3": 3.6e+20, "conduction_bottom_at": "Γ", "distance_to_the_next_conduction_band_of_its_spin_eV": 0.0, "distance_to_the_conduction_bottom_of_the_other_spin_eV": 0.78, "hole_mass_mₑ": 14, "hole_masses_by_direction_mₑ": {"at 19° from [10−1]": 9.3, "at 16° from [101]": 12, "along b": "over 50"}, "hole_mass_within_layers_mₑ": 10, "hole_density_of_states_mass_mₑ": 17, "effective_density_of_valence_states_at_300_K_per_cm3": 1.8e+21, "valence_top_at": "zone-boundary point k = (0.5, 0.5, −0.5)", "distance_to_the_next_valence_band_of_its_spin_eV": 0.0, "distance_to_the_valence_top_of_the_other_spin_eV": 2.01}, "structure": {"cell": {"a": 5.296, "b": 7.788, "c": 5.03, "beta": 101.4}, "sites": [["Y", "2a", 0, 0, 0], ["Cr", "2d", 0, 0.5, 0.5], ["F", "4i", 0.2262, 0, 0.6901], ["F", "8j", 0.1884, 0.3395, 0.755]], "relaxed_in": "r²SCAN+U+rVV10 (U = 1 eV on Cr)", "starting_structure": "a calculated one from the Alexandria database"}, "ground_state": {"method": "r²SCAN+U+rVV10", "program": "dft", "energy_above_hull_meV_per_atom": 117, "magnetic_order": "ferromagnetic", "kind_of_order_is_decided_in_this_method": false}, "notes_on_the_results": {"notes": ["Holes, whose edge lies at the zone-boundary point k = (0.5, 0.5, −0.5): 9.27 mₑ at 19° from [10−1], 11.6 at 16° from [101] and 77 along b, with a harmonic mean of 14.5. Within the layers the mass runs from 9.27 mₑ at 19° from [10−1] to 11.6 at 16° from [101], with a harmonic mean of 10.3. Their density-of-states mass, that of one band with both spins which would hold as many carriers as all their valleys do, is 17.1 mₑ. At the edge's own wavevector, the next band of its spin lies 0.20 eV lower. Among the states within 0.1 eV of the edge, that vertical distance falls to zero. The other spin's edge lies about 2.01 eV lower.", "The remaining notes are on the crystal's structure and ground state.", "Another structure of this formula, one from OQMD in space group Fm-3m, lies 33 meV per atom below the crystal.", "The magnetic order is undecided, since the lowest states are too close to rank with confidence.", "The gap depends on the order: in r²SCAN+U+rVV10 and on the same k-points, another state, with opposed spins and no net moment, has a gap that is 0.19 eV wider."], "on_the_method": {"known_error": "We have no test on magnets or on bands as narrow as its electrons' and holes', whose masses depend strongly on the functional and the U, and whose real carriers often hop as small polarons."}}, "run_times": {"this_property": ["r²SCAN+U+rVV10 single point with band energies, 6 runs (8 atoms, 392 k-points, spin-polarised): from 10 s (bands at 150 k-points) to 15 s (bands at 296 k-points) on 16 vCPUs (AMD EPYC), summing to 71 s.", "BoltzTraP2, band interpolation and Boltzmann transport (8 atoms, 5 bands, 672 irreducible k-points): 13 s on 4 vCPUs (Intel Xeon).", "Together these used 20 vCPU-minutes."]}}